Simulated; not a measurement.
{"formula": "Eu2Si5N8", "space_group": "Pmn2_1", "property": "lattice thermal conductivity", "of": {"temperature_K": 300}, "method": {"name": "harmonic phonons by finite displacements in r²SCAN", "program": "Our DFT code for the forces and phonopy 4.13 for the interpolation, with our own scripts for the force constants and sums", "known_error": "In our tests of r²SCAN, 11 of 136 crystals with a measured structure had an imaginary mode, and in 7 crystals whose lowest mode was at 20i to 73i cm⁻¹, VASP's lay within 9 cm⁻¹ of it."}, "notes": ["The remaining notes are on the crystal's structure and ground state.", "r²SCAN can make the volume of a compound of divalent Eu 5% too small.", "r²SCAN puts europium's filled 4f states too high, so the real gap may be much wider than r²SCAN's.", "r²SCAN can choose the wrong magnetic order, or give one to a crystal that really has none."], "caution": "The crystal's structure or ground state is in some doubt; see the notes after the results.", "values": {"conductivity_W_per_m_K": null}, "structure": {"cell": {"a": 5.696, "b": 6.81, "c": 9.323}, "sites": [["Eu", "2a", 0, 0.1123, 0], ["Eu", "2a", 0, 0.1235, 0.362], ["Si", "2a", 0, 0.5797, 0.905], ["Si", "2a", 0, 0.5978, 0.463], ["Si", "2a", 0, 0.9451, 0.6879], ["Si", "4b", 0.2482, 0.6664, 0.1826], ["N", "2a", 0, 0.4143, 0.5925], ["N", "2a", 0, 0.5749, 0.0938], ["N", "2a", 0, 0.8105, 0.8443], ["N", "2a", 0, 0.8274, 0.5257], ["N", "4b", 0.2486, 0.0867, 0.6943], ["N", "4b", 0.2496, 0.556, 0.3545]], "relaxed_in": "r²SCAN", "starting_structure": "a measured one from the Crystallography Open Database"}, "ground_state": {"method": "r²SCAN", "program": "our DFT code", "energy_above_hull_meV_per_atom": 0, "magnetic_order": "ferromagnetic", "kind_of_order_is_decided_in_this_method": false}, "notes_on_the_results": {"notes": ["No conductivity was calculated, since the Boltzmann equation needs every phonon to be real.", "There are imaginary modes at 1 of the 8 wavevectors that were calculated. The lowest calculated mode is 19i cm⁻¹ at Γ. It has 66% of its kinetic energy on Eu and 32% on N, and moves the atoms mostly along a. N moves furthest. So the crystal would probably distort at 0 K, unless zero-point motion prevents it. Heat can make such a structure stable, which harmonic phonons can't show.", "The remaining notes are on the crystal's structure and ground state.", "The magnetic order is undecided, since the lowest states are too close to rank with confidence."]}, "run_times": {"this_property": ["Our DFT code, r²SCAN single point, 228 runs (spin-polarised): from 59 s (30 atoms, 192 k-points) to 5.4 min (60 atoms, 96 k-points) on 16 vCPUs (AMD EPYC), summing to 12 h.", "Our DFT code, PBEsol+U single point (30 atoms, 36 k-points, spin-polarised): 40 s on 4 vCPUs (AMD EPYC).", "Our DFT code, PBEsol+U single point (30 atoms, 120 k-points, spin-polarised): 25 s on 16 vCPUs (AMD EPYC).", "Our DFT code, PBEsol+U relaxation (30 atoms, 36 k-points, spin-polarised, 6 steps): 26 s on 16 vCPUs (AMD EPYC).", "Our DFT code, PBEsol+U single point with band energies, 2 runs (30 atoms, 120 k-points, spin-polarised): 30 s (bands at 13 k-points) and 57 s (bands at 56 k-points) on 16 vCPUs (AMD EPYC).", "Our DFT code, PBEsol+U DFPT permittivity and Born charges with their ground state (30 atoms, 54 k-points, further k-points of its own for the field's response, spin-polarised): 74 s on 16 vCPUs (AMD EPYC).", "phonopy, phonon spectrum and thermal properties from given force constants (30 atoms): 7 s on 4 vCPUs (AMD EPYC).", "phonopy, phonon density of states from given force constants (30 atoms): 3 s on 4 vCPUs (AMD EPYC).", "Together these used 200 vCPU-hours."]}}